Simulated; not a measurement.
{"material": "amorphous SiO₂/largely crystalline HfO₂ with an oxide layer of Ra, at 3.6×10¹⁴ cations/cm²", "family": "thinner and thicker dipole layers between amorphous silica and largely crystalline hafnia", "design": {"dopant": "Ra", "codopant": null, "share": 50, "cations": 4}, "added_cations_1e14_per_cm2": {"Ra": 3.63}, "method": "Learned potentials made this structure. NEP89 quenched the two films, and PET-MAD relaxed them, and then, with every mass set to 25 u, melted the middle of the stack at 5000 K, held it at 3200 K for 4.5 ps, cooled it to 1400 K in 9 ps and then to 100 K, and relaxed it. r²SCAN at 500 eV (PAW, Γ point, dipole correction) then relaxed it for up to 12 steps, towards 0.12 eV/Å. Atoms tagged 0 stayed where the potentials put them, and those tagged 2 moved as one body. The undoped stacks' and crystalline oxides' values were calculated beforehand in the DFT code, with the same PAW files. A threshold shift is the vacuum step of a blank, which is the same stack with a layer of HfO₂, less this stack's. The blank's layer has as many cations as this one. What HSE06 adds to the blank is taken from a blank with eight. No cell was tested for whether bonds still join the silica to the hafnia.", "check_against_measurements": "At this dose the method failed its check. With La, Al and Y, mean shifts from the blank were 0.165 V off, where predicting no shift gives 0.166, though the three came out in the measured order. From the stack with no layer, which wasn't the check's zero, they were 0.05 V off. The measured values were interpolated or scaled from other doses, and the other elements and quantities are unchecked at this one. No measured shift was compared for Ra.", "limits": "There is no silicon channel, gate metal or fixed charge, and the layer was put at the interface by hand. The potentials have no explicit long-range electrostatics. PET-MAD's energies favour large dipoles more than r²SCAN's do, so it probably exaggerates differences between layers. The slab's free faces can set its gap. The melt's height is fixed by an assumed volume for each oxide, which the added thickness mostly repeats.", "note": "This is one small glass. Its step scatters from glass to glass by 0.6 to 1.2 V, depending on the layer, so only the mean of many is a prediction. A state's shares are as the DFT code divides it among the atoms, and another division would give other shares.", "zero_of_the_shifts": "The blank only adds HfO₂ to HfO₂, which should shift nothing, yet its vacuum step lies 0.21 ± 0.05 V from that of the stack with no layer, for an unknown cause. So the zero of these shifts is unsure by about that much, and those from the blank were mostly more negative than the measured ones.", "threshold_shift_of_all_cells_V": {"mean": -0.875, "standard_error": 0.082, "cells": 128, "mean_from_the_stack_with_no_layer": -0.662}, "r2SCAN": {"vacuum_step_hafnia_less_silica_eV": -0.971, "slab_gap_eV": 3.724, "highest_filled_state_shares": {"O": 0.94, "Si": 0.03, "Hf": 0.01, "Ra": 0.02}, "lowest_empty_state_shares": {"O": 0.39, "Si": 0.0, "Hf": 0.61, "Ra": 0.0}, "threshold_shift_V": -0.016, "largest_force_left_eV_per_angstrom": 0.09, "dopants": {"Ra": {"effective_coordination_number": 5.02, "oxygen_bond_angstrom": 2.73, "share_of_its_oxygens_on_Si": 0.69, "share_of_its_oxygens_on_Hf": 0.5}}, "Si_O_Si_bridges": 44, "oxygens_on_one_Si": 8, "O_O_bonds": 0}, "structure_from_the_learned_potentials": {"cell_angstrom": [10.5, 10.5, 28.0], "elements": "O O Si O O O O O O Si Si O Si Si Si O O O Si O O O Si O O O Si Si O O Si O O O Si O Si O O Si O O O O O Si O Si O Si Si O O Si Si Si O O O O O Si O O O O Si Si O O O O Hf Hf O Hf O O Hf O Hf O O Hf Hf O Hf O Hf O O O O O O Hf O O O O O Hf O Hf O O Hf Hf O O Hf O O O O O O O O O Hf O O O O Hf O O Hf Hf Hf O O Hf O Hf Hf O O O O O Hf O O Ra Ra Ra O O Ra O", "tags": "10000100011111010100010000011110100100011101110110011100100100010010101011121212111122212122221111112211112121212221212212112212111122222222112211111111", "positions_angstrom": [[5.335, 4.699, 10.014], [2.27, 1.735, 8.236], [4.449, 5.534, 6.039], [8.019, 7.15, 5.046], [8.524, 3.012, 6.271], [10.089, 5.677, 10.152], [5.318, 6.712, 5.298], [0.569, 9.319, 8.486], [6.514, 10.289, 7.536], [2.854, 1.401, 9.802], [2.547, 9.204, 10.153], [5.727, 8.688, 9.477], [1.85, 3.899, 11.246], [2.976, 1.152, 14.14], [6.81, 8.898, 8.354], [8.21, 2.94, 13.495], [5.598, 1.404, 5.674], [8.332, 9.036, 8.988], [6.651, 0.181, 5.938], [6.735, 7.722, 7.244], [9.37, 0.597, 7.69], [4.202, 1.18, 13.005], [8.494, 4.187, 7.383], [1.124, 5.967, 8.162], [9.398, 8.479, 6.737], [2.342, 7.92, 7.015], [1.857, 1.486, 6.649], [9.717, 4.038, 9.992], [4.41, 0.966, 10.266], [6.681, 4.643, 12.274], [8.204, 1.811, 14.765], [7.057, 4.287, 8.084], [3.108, 10.469, 15.26], [2.818, 5.676, 5.945], [5.484, 4.293, 8.428], [0.437, 3.29, 10.7], [4.62, 2.615, 6.171], [8.17, 0.663, 5.502], [8.886, 5.684, 6.967], [5.368, 8.555, 11.023], [4.272, 5.376, 12.484], [5.892, 7.079, 11.441], [1.88, 10.378, 6.417], [3.716, 8.592, 11.11], [2.851, 2.784, 10.658], [1.081, 6.276, 9.736], [4.791, 5.529, 7.634], [5.487, 5.457, 11.474], [5.809, 9.883, 11.839], [1.972, 9.331, 7.65], [1.638, 6.504, 6.695], [8.409, 3.522, 10.799], [6.386, 2.018, 11.78], [7.454, 3.217, 12.067], [9.27, 1.555, 6.367], [6.573, 7.714, 5.624], [1.561, 7.827, 10.164], [0.367, 1.914, 6.09], [4.869, 4.063, 5.439], [9.572, 2.108, 15.703], [4.868, 2.918, 7.773], [9.285, 6.987, 6.085], [3.149, 9.836, 8.642], [8.281, 0.351, 14.202], [9.59, 3.572, 8.411], [6.321, 9.27, 5.152], [5.175, 0.915, 11.722], [9.541, 9.507, 7.993], [1.981, 0.167, 10.603], [3.066, 2.214, 5.852], [2.163, 5.34, 10.478], [0.346, 6.641, 5.694], [5.061, 4.255, 18.773], [8.419, 4.516, 18.862], [10.167, 0.386, 19.311], [3.132, 0.657, 21.416], [6.57, 0.382, 19.311], [8.382, 9.749, 20.938], [4.801, 9.365, 18.834], [6.631, 7.344, 22.951], [10.237, 1.498, 17.607], [3.222, 2.421, 15.228], [9.89, 3.171, 18.656], [6.442, 1.487, 17.58], [10.132, 5.905, 21.428], [3.128, 4.531, 22.901], [8.385, 3.24, 22.524], [1.553, 8.015, 17.144], [4.883, 8.492, 22.522], [6.641, 8.357, 19.122], [1.383, 7.021, 21.135], [4.88, 1.776, 21.131], [4.882, 7.023, 21.133], [3.13, 9.781, 22.884], [8.356, 0.562, 17.462], [8.385, 9.51, 18.803], [10.136, 5.628, 19.332], [1.204, 0.166, 17.156], [3.098, 0.312, 19.084], [10.123, 8.391, 18.787], [10.13, 7.343, 22.95], [3.132, 5.904, 21.428], [3.13, 8.199, 19.105], [1.214, 4.3, 18.8], [10.331, 7.11, 15.202], [8.232, 8.205, 17.125], [6.631, 5.907, 21.425], [3.126, 1.17, 17.002], [10.136, 2.09, 22.944], [1.803, 4.314, 12.773], [8.382, 8.495, 22.523], [4.882, 7.888, 17.277], [8.387, 4.499, 20.945], [1.386, 1.775, 21.126], [1.377, 9.746, 20.937], [4.96, 0.146, 17.235], [6.634, 9.787, 22.894], [3.157, 5.242, 18.983], [4.887, 9.748, 20.938], [10.137, 4.533, 22.902], [1.444, 9.345, 18.786], [3.132, 2.087, 22.951], [6.886, 3.171, 18.658], [3.209, 6.063, 15.47], [4.878, 4.497, 20.945], [4.881, 3.24, 22.526], [8.37, 5.643, 17.219], [6.632, 4.534, 22.896], [3.112, 6.74, 17.311], [6.679, 6.986, 17.653], [10.111, 7.021, 17.088], [1.645, 2.656, 17.649], [8.38, 7.024, 21.134], [10.134, 0.656, 21.418], [6.632, 2.093, 22.947], [1.382, 8.49, 22.522], [6.632, 0.658, 21.419], [3.134, 7.341, 22.954], [10.131, 9.785, 22.893], [8.383, 1.775, 21.131], [6.915, 2.206, 15.709], [4.553, 2.627, 17.731], [1.385, 3.239, 22.524], [1.382, 4.495, 20.943], [5.307, 5.38, 17.188], [2.483, 6.936, 13.258], [5.129, 4.178, 14.799], [0.006, 9.777, 14.44], [1.502, 1.226, 13.562], [6.657, 5.682, 19.317], [0.771, 3.942, 14.946], [1.125, 5.479, 17.24]]}, "structure_after_r2SCAN": {"cell_angstrom": [10.5, 10.5, 28.0], "elements": "O O Si O O O O O O Si Si O Si Si Si O O O Si O O O Si O O O Si Si O O Si O O O Si O Si O O Si O O O O O Si O Si O Si Si O O Si Si Si O O O O O Si O O O O Si Si O O O O Hf Hf O Hf O O Hf O Hf O O Hf Hf O Hf O Hf O O O O O O Hf O O O O O Hf O Hf O O Hf Hf O O Hf O O O O O O O O O Hf O O O O Hf O O Hf Hf Hf O O Hf O Hf Hf O O O O O Hf O O Ra Ra Ra O O Ra O", "tags": "10000100011111010100010000011110100100011101110110011100100100010010101011121212111122212122221111112211112121212221212212112212111122222222112211111111", "positions_angstrom": [[5.359, 4.686, 10.0], [2.27, 1.735, 8.236], [4.449, 5.534, 6.039], [8.019, 7.15, 5.046], [8.524, 3.012, 6.271], [10.067, 5.652, 10.142], [5.318, 6.712, 5.298], [0.569, 9.319, 8.486], [6.514, 10.289, 7.536], [2.892, 1.339, 9.743], [2.555, 9.169, 10.16], [5.678, 8.643, 9.41], [1.932, 3.828, 11.194], [2.702, 0.592, 13.825], [6.81, 8.898, 8.354], [8.131, 2.733, 13.425], [5.598, 1.404, 5.674], [8.329, 9.039, 8.987], [6.651, 0.181, 5.938], [6.735, 7.722, 7.244], [9.37, 0.597, 7.69], [4.023, 0.943, 12.813], [8.494, 4.187, 7.383], [1.124, 5.967, 8.162], [9.398, 8.479, 6.737], [2.342, 7.92, 7.015], [1.857, 1.486, 6.649], [9.721, 4.004, 10.005], [4.448, 0.902, 10.144], [6.692, 4.598, 12.254], [7.989, 1.381, 14.459], [7.057, 4.287, 8.084], [2.952, 9.801, 14.795], [2.818, 5.676, 5.945], [5.484, 4.293, 8.428], [0.458, 3.282, 10.714], [4.62, 2.615, 6.171], [8.17, 0.663, 5.502], [8.886, 5.684, 6.967], [5.379, 8.497, 10.973], [4.283, 5.458, 12.397], [6.005, 7.061, 11.362], [1.88, 10.378, 6.417], [3.731, 8.541, 11.086], [2.915, 2.767, 10.502], [1.069, 6.257, 9.748], [4.791, 5.529, 7.634], [5.531, 5.465, 11.456], [5.862, 9.839, 11.73], [1.972, 9.331, 7.65], [1.638, 6.504, 6.695], [8.411, 3.441, 10.785], [6.241, 2.024, 11.748], [7.399, 3.15, 12.024], [9.27, 1.555, 6.367], [6.573, 7.714, 5.624], [1.527, 7.816, 10.173], [0.367, 1.914, 6.09], [4.869, 4.063, 5.439], [9.367, 1.424, 15.409], [4.868, 2.918, 7.773], [9.285, 6.987, 6.085], [3.149, 9.836, 8.642], [7.971, 0.058, 13.62], [9.59, 3.572, 8.411], [6.321, 9.27, 5.152], [5.138, 0.817, 11.628], [9.541, 9.507, 7.993], [2.002, 0.146, 10.56], [3.066, 2.214, 5.852], [2.126, 5.326, 10.514], [0.346, 6.641, 5.694], [4.839, 3.455, 18.409], [8.186, 3.736, 18.5], [9.939, -0.411, 18.942], [2.897, -0.189, 21.057], [6.33, -0.419, 18.934], [8.147, 8.903, 20.578], [4.588, 8.603, 18.463], [6.396, 6.498, 22.592], [10.033, 0.738, 17.248], [2.803, 1.756, 15.016], [9.638, 2.384, 18.308], [6.212, 0.736, 17.193], [9.897, 5.058, 21.068], [2.893, 3.684, 22.542], [8.15, 2.394, 22.165], [1.343, 7.235, 16.849], [4.648, 7.646, 22.163], [6.419, 7.56, 18.771], [1.148, 6.175, 20.776], [4.646, 0.929, 20.772], [4.647, 6.177, 20.774], [2.895, 8.935, 22.525], [8.125, -0.211, 17.081], [8.143, 8.734, 18.414], [9.885, 4.826, 19.01], [0.987, -0.611, 16.766], [2.868, -0.478, 18.739], [9.877, 7.62, 18.41], [9.895, 6.497, 22.591], [2.897, 5.058, 21.069], [2.918, 7.436, 18.79], [0.958, 3.51, 18.445], [10.133, 6.485, 14.842], [7.978, 7.456, 16.744], [6.396, 5.061, 21.066], [2.886, 0.426, 16.64], [9.901, 1.244, 22.585], [2.06, 3.996, 12.747], [8.147, 7.648, 22.163], [4.655, 7.138, 16.941], [8.152, 3.653, 20.586], [1.151, 0.928, 20.766], [1.142, 8.9, 20.578], [4.728, -0.616, 16.854], [6.399, 8.94, 22.535], [2.911, 4.433, 18.68], [4.652, 8.901, 20.579], [9.902, 3.687, 22.543], [1.212, 8.576, 18.42], [2.897, 1.241, 22.592], [6.653, 2.38, 18.316], [2.952, 5.381, 15.265], [4.643, 3.651, 20.586], [4.646, 2.394, 22.167], [8.167, 4.89, 16.876], [6.398, 3.687, 22.537], [2.898, 5.955, 17.083], [6.445, 6.204, 17.298], [9.884, 6.292, 16.711], [1.408, 1.843, 17.398], [8.146, 6.177, 20.774], [9.899, -0.191, 21.059], [6.397, 1.247, 22.588], [1.147, 7.644, 22.163], [6.397, -0.188, 21.06], [2.9, 6.495, 22.594], [9.896, 8.938, 22.534], [8.148, 0.928, 20.772], [6.695, 1.639, 15.423], [4.314, 1.834, 17.402], [1.15, 2.393, 22.164], [1.147, 3.649, 20.583], [5.056, 4.615, 16.865], [2.405, 6.871, 13.383], [4.641, 3.574, 14.319], [-0.483, 9.251, 14.042], [1.255, 0.585, 13.19], [6.433, 4.891, 18.964], [0.441, 3.439, 14.531], [0.831, 4.703, 16.912]]}, "run_times": ["melt and quench of 2 cells with the learned potential PET-MAD, 64 runs (152 atoms): 1,861 to 4,522 s each on 4 vCPUs (AMD EPYC, Intel Xeon).", "r²SCAN relaxation, 128 runs (152 atoms): 225 to 1,373 s each on 16 vCPUs (AMD EPYC, Intel Xeon).", "HSE06 single point, 4 runs (152 atoms): 377 to 443 s each on 16 vCPUs (AMD EPYC)."]}